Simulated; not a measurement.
{"formula": "Sr2GeI6", "space_group": "R-3m", "property": "band gap", "method": {"name": "HSE06, without phonons or spin–orbit coupling, but for the values that name the coupling", "program": "dft", "known_error": "In our tests on 31 oxides and halides of Zn, Cd, Ga, In, Ge, Sn or Sb, HSE06's gap was nearly always narrower than the measured one, by 0.55 eV on average."}, "notes": ["HSE06's band edges were sought on its k-mesh, at points where the ground state's bands lie at or near their edges, and where its own levels pointed to a narrower gap. So a place that symmetry doesn't fix is usually taken from those bands, and is only rough.", "The change that spin–orbit coupling makes to the gap is from HSE06 made self-consistent with it.", "Coordinates of k are in the reciprocal axes of the conventional cell."], "values": {"band_gap_eV": 2.36, "gap_type": "indirect", "valence_top_at": "near k = (0.33, 0.33, 0)", "conduction_bottom_at": "zone-boundary point k = (0, 0, 1.5)", "least_direct_gap_eV": 2.83, "least_direct_gap_at": "zone-boundary point k = (0, 0, 1.5)", "band_gap_with_spin_orbit_eV": 2.27, "least_direct_gap_with_spin_orbit_eV": 2.57}, "structure": {"cell": {"a": 4.546, "c": 62.953}, "sites": [["Sr", "6c", 0, 0, 0.4426], ["Ge", "3a", 0, 0, 0], ["I", "6c", 0, 0, 0.0789], ["I", "6c", 0, 0, 0.1937], ["I", "6c", 0, 0, 0.3079]], "relaxed_in": "r²SCAN+rVV10", "starting_structure": "a calculated one, made by putting other elements into a structure from the Materials Project or the Crystallography Open Database and relaxing it with the learned potential PET-OMat"}, "ground_state": {"method": "r²SCAN+rVV10", "program": "dft", "energy_above_hull_meV_per_atom": 37, "band_gap_eV": 1.91, "band_gap_with_spin_orbit_eV": 1.84, "magnetic_order": "none"}, "run_times": {"this_property": ["HSE06 single point with band energies, 2 runs (9 atoms, bands at 2 k-points): 19 s (16 k-points) and 21 s (25 k-points) on 16 vCPUs (Intel Xeon).", "HSE06+SOC single point with band energies (9 atoms, 16 k-points, bands at 2 k-points): 1.7 min on 32 vCPUs (Intel Xeon).", "Together these used 64 vCPU-minutes."]}}